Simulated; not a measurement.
{"formula": "Co(BrO4)2·6H2O", "space_group": "P-3m1", "property": "band gap", "method": {"name": "HSE06, without phonons or spin–orbit coupling", "program": "dft", "known_error": "In our tests on 44 magnetic insulators of 3d metals, HSE06 missed the measured gap, mostly an edge of absorption, by 0.7 eV on average, and was usually too wide."}, "notes": ["Excitations within a partly filled d shell can absorb light far below this gap.", "The remaining notes are on the crystal's structure and ground state.", "r²SCAN+rVV10 can choose the wrong magnetic order, or give one to a crystal that really has none."], "caution": "The crystal's structure or ground state is in some doubt; see the notes after the results.", "values": {"band_gap_eV": 3.47, "gap_type": "direct", "valence_top_at": "Γ", "conduction_bottom_at": "Γ", "least_direct_gap_eV": 3.47}, "structure": {"cell": {"a": 7.809, "c": 5.302}, "sites": [["Co", "1a", 0, 0, 0], ["H", "12j", 0.0687, 0.3375, 0.2251], ["Br", "2d", "1/3", "2/3", 0.6688], ["O", "2d", "1/3", "2/3", 0.3637], ["O", "6i", 0.1263, 0.8737, 0.2204], ["O", "6i", 0.4462, 0.5538, 0.7749]], "relaxed_in": "r²SCAN+rVV10", "starting_structure": "a measured one from the Crystallography Open Database"}, "ground_state": {"method": "r²SCAN+rVV10", "program": "dft", "energy_above_hull_meV_per_atom": 160, "band_gap_eV": 1.26, "magnetic_order": "ferromagnetic", "kind_of_order_is_decided_in_this_method": false}, "notes_on_the_results": {"notes": ["Both edges belong to the minority spin.", "The valence bands are as high at M, to within 0.01 eV.", "The remaining notes are on the crystal's structure and ground state.", "Its volume ends 8% smaller and its cell's c ends 6% shorter than in the measured structure from which it began. The calculation leaves out thermal and zero-point expansion.", "The magnetic order is undecided, since the lowest states are too close to rank with confidence."]}, "run_times": {"this_property": ["HSE06 single point with band energies (29 atoms, 36 k-points, bands at 2 k-points, spin-polarised): 36 s on 16 vCPUs (AMD EPYC)."]}}